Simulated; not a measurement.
{"property": "binding energies and charge levels of a defect pair", "host": "Hf₀.₅Zr₀.₅O₂ in hafnia's polar orthorhombic form, with Hf and Zr in alternate (001) planes", "formula": "HfZrO4", "space_group": "Pc", "defect": "Al on a site of Zr next to Sr on a site of Hf", "symbol": "Al_Zr–Sr_Hf", "method": "The defects' values and the gaps are calculated by DFT, and not measured. The main ones are the hybrid HSE06's, with PBE0's and r²SCAN's beside them where those were obtained. The program is the DFT code, a plane-wave PAW code, at 420 eV, with one mean-value k-point in each supercell. In every functional the cell is held at r²SCAN's lattice, and the host's sites and the distances between them are r²SCAN's. At each charge r²SCAN relaxed many starts in the small cell (sites, bonds made or broken, spins and random moves), and the best of those in the main cell. HSE06 then relaxed the best few at the charges that might be stable, with further starts where a carrier might settle on one atom. PBE0, whose gap is wider, relaxed HSE06's lowest states again. Charged cells have Kumagai and Oba's correction (Phys. Rev. B 89, 195205), by our own code, with the static permittivity. Band edges are the perfect crystal's in the same functional, a hybrid's from a coarse mesh plus r²SCAN's change to a fine one, and they aren't shifted to the measured gap. As a check of the size, r²SCAN's lowest structures were relaxed again in the large cell. There is no spin–orbit coupling, dispersion term or vibrational energy. Each run's spin is collinear and fixed. Open shells with no net spin were tried only on dangling bonds in a covalent crystal, or where some moments had turned over by themselves. Holes on separate anions were mostly tried only with parallel spins, so their net spin is undecided.", "known_error": "Against 60 measured levels of pairs, most of them in Si and none a deep one in an oxide, this method's HSE06 missed by 0.09 eV on average and by at most 0.42, so close levels or spins may be in the wrong order, and 14 of the 60 came out metastable or at or beyond a band's edge. Against 18 measured binding energies HSE06 missed by 0.21 eV on average and by at most 0.74, nearly always binding too strongly. Other functionals' values weren't checked against measurements. Levels in wide-gap oxides and nitrides are probably less sure, since they move with the share of exact exchange. The large cell moved about 95% of r²SCAN's levels and bindings by 0.09 eV or less, though it tends to move a layered host's further. Searching 61 defects again, with three times the random moves, found a lower state in HSE06 for 5 of them, by 0.2 to 0.5 eV, and at 7 of 183 stable charges.", "definitions": "The two parts are nearest neighbours of their kinds of site, and an interstitial lies beside its partner or on an atom beside it. A binding energy is the separate parts' energy less the pair's, so it's positive where they attract. At a fixed charge the parts share it in the cheapest way that their counted states allow, which may leave a hole (h⁺) or an electron (e⁻) to the crystal. At a given Fermi level each has its own stable charge, and electrons come and go at that level. A neutral defect is the lowest of its neutral state and its charged ones with their carriers given to the crystal, at the band's edge or self-trapped. Each charge has the lowest sites, shape and spin that were found for it, so a level may join states on unlike sites. Levels are thermodynamic. Stable charges, structures and unlabelled values are HSE06's. A level at or just beyond an edge is of a localised state, and may lie inside the real gap, above all where HSE06's is too narrow. Another functional's values are for the same charges, from its own valence band, and may lie outside its own gap. They're left out where no such state was obtained in it, or its lowest isn't counted. A state isn't counted if a carrier has over 30% of its weight spread on the far half of the atoms, so shallow, hydrogen-like levels are missing, and such a donor or acceptor shows as charged across the gap. Nor is one in which the host breaks down at an extreme charge, by joining its anions with more holes than the parts bring or by further atoms leaving their sites, though most that have a milder charge's shape do count, as do most pairs with v_O at +2. Such states weren't searched in full. A state's energy is its cell's less the perfect cell's, with its electrons exchanged at the valence band's top and no reservoir for its atoms. Its nearest atoms are in Å from its middle. An atom's moment is the spin in its share of the cell, which can be a neighbour's dangling bond's. A small v is a vacancy.", "notes_with_values_in_HSE06_unless_they_name_another_method": ["At charges of +5 and above the search is much less sure in this polar host. In HSE06, like defects in polar HfO₂ and Hf₀.₅Zr₀.₅O₂ differed there by up to 2 eV.", "Some of these results are doubtful; see the notes after them."], "band_gap_eV": {"HSE06": 5.58, "PBE0": 6.35, "r2SCAN": 4.47}, "binding_energies": {"at_fixed_charge": [{"reaction": "Al_Zr(0) + Sr_Hf(0) → Al_Zr–Sr_Hf(0)", "binding_eV": {"HSE06": 1.46, "PBE0": 1.46, "r2SCAN": 1.45, "r2SCAN_in_the_large_cell": 1.46}}, {"reaction": "Al_Zr(-1) + Sr_Hf(0) → Al_Zr–Sr_Hf(-1)", "binding_eV": {"HSE06": 1.21, "PBE0": 1.22, "r2SCAN": 1.19, "r2SCAN_in_the_large_cell": 1.15}}, {"reaction": "Al_Zr(-1) + Sr_Hf(-2) → Al_Zr–Sr_Hf(-3)", "binding_eV": {"HSE06": -0.03, "PBE0": -0.03, "r2SCAN": -0.02, "r2SCAN_in_the_large_cell": -0.07}}], "by_fermi_level_in_HSE06": [{"fermi_level": "the host's own trapped hole's", "reaction": "Al_Zr(+1) + Sr_Hf(+2) + 3 e⁻ → Al_Zr–Sr_Hf(0)", "doubt": "Undecided, since in HSE06 it would move by -0.5 eV with the rearranged states that aren't counted.", "binding_eV": {"HSE06": 0.68}}, {"fermi_level": "mid-gap", "reaction": "Al_Zr(-1) + Sr_Hf(-2) → Al_Zr–Sr_Hf(-3)", "binding_eV": {"HSE06": -0.03}}, {"fermi_level": "the conduction band's bottom", "reaction": "Al_Zr(-1) + Sr_Hf(-2) → Al_Zr–Sr_Hf(-3)", "binding_eV": {"HSE06": -0.03}}], "between_neutral_defects_in_HSE06": {"binding_eV": {"HSE06": 1.46}, "with_their_carriers_in_the_crystal": []}}, "stable_charges_in_HSE06": [0, -1, -3], "charge_transition_levels": [{"transition": "(0/-1)", "above_valence_band_eV": {"HSE06": 1.27, "PBE0": 1.65, "r2SCAN": 0.61, "r2SCAN_in_the_large_cell": 0.66}, "below_conduction_band_in_HSE06_eV": 4.31}, {"transition": "(-1/-3)", "above_valence_band_eV": {"HSE06": 1.81, "PBE0": 2.19, "r2SCAN": 0.97, "r2SCAN_in_the_large_cell": 0.99}, "below_conduction_band_in_HSE06_eV": 3.78}], "levels_of_metastable_charges_between": [{"transition": "(-1/-2)", "above_valence_band_eV": {"HSE06": 2.11, "r2SCAN": 1.1}, "below_conduction_band_in_HSE06_eV": 3.47}, {"transition": "(-2/-3)", "above_valence_band_eV": {"HSE06": 1.5, "r2SCAN": 0.83}, "below_conduction_band_in_HSE06_eV": 4.08}], "parts_alone": {"Al_Zr": {"stable_charges_in_HSE06": [1, 0, -1], "charge_transition_levels": [{"transition": "(+1/0)", "above_valence_band_eV": {"HSE06": 0.52, "PBE0": 0.9, "r2SCAN": -0.1, "r2SCAN_in_the_large_cell": -0.11}, "below_conduction_band_in_HSE06_eV": 5.06}, {"transition": "(0/-1)", "above_valence_band_eV": {"HSE06": 1.02, "PBE0": 1.4, "r2SCAN": 0.35, "r2SCAN_in_the_large_cell": 0.35}, "below_conduction_band_in_HSE06_eV": 4.56}]}, "Sr_Hf": {"stable_charges_in_HSE06": [2, 1, 0, -2], "charge_transition_levels": [{"transition": "(+2/+1)", "above_valence_band_eV": {"HSE06": 0.59, "PBE0": 0.97, "r2SCAN": 0.0, "r2SCAN_in_the_large_cell": 0.0}, "below_conduction_band_in_HSE06_eV": 4.99}, {"transition": "(+1/0)", "above_valence_band_eV": {"HSE06": 0.7, "PBE0": 1.08, "r2SCAN": 0.04, "r2SCAN_in_the_large_cell": 0.05}, "below_conduction_band_in_HSE06_eV": 4.89}, {"transition": "(0/-2)", "above_valence_band_eV": {"HSE06": 1.19, "PBE0": 1.57, "r2SCAN": 0.36, "r2SCAN_in_the_large_cell": 0.37}, "below_conduction_band_in_HSE06_eV": 4.4}], "levels_of_metastable_charges_between": [{"transition": "(0/-1)", "above_valence_band_eV": {"HSE06": 1.37, "PBE0": 1.74, "r2SCAN": 0.36, "r2SCAN_in_the_large_cell": 0.36}, "below_conduction_band_in_HSE06_eV": 4.22}, {"transition": "(-1/-2)", "above_valence_band_eV": {"HSE06": 1.01, "PBE0": 1.39, "r2SCAN": 0.37, "r2SCAN_in_the_large_cell": 0.39}, "below_conduction_band_in_HSE06_eV": 4.57}]}}, "states": [{"method": "HSE06", "charge": 0, "stable_for_fermi_levels_eV": [0.0, 1.27], "net_spin_μB": 1, "structure": "One O lies between the sites, with 1 O at 1.31 Å, 1 Al at 1.93 Å, 1 Zr at 2.79 Å, 1 Hf at 2.84 Å and 1 Sr at 2.87 Å. One Al lies 0.63 Å from a 7-fold site of Zr, with 5 O at 1.82 to 1.93 Å. One Sr lies 0.31 Å from a 7-fold site of Hf, with 8 O at 2.33 to 2.87 Å. A 3-fold site of O is empty, 1.47 Å from the O, 2.71 Å from the Al and 1.75 Å from the Sr. Its largest moments, in μB, are 0.50 on O and 0.34 on O.", "energy_eV": {"HSE06": 15834.501}, "of_which_Kumagai_Oba_correction_eV": 0, "nearest_atoms": ["O -0.73 0.20 -0.68", "Al 0.71 1.23 -1.46", "Sr 0.35 -1.44 1.41", "O -1.60 -0.04 -1.62", "O 1.15 -0.46 -1.96", "O 1.96 2.10 -2.45", "O 1.45 1.98 0.03", "O -0.61 2.18 -2.36", "O -0.95 -2.78 2.81", "O 2.37 -0.54 0.57", "Hf -2.27 1.12 1.52", "O 1.14 -0.60 3.53", "O -1.16 2.36 0.32", "O -1.18 -2.84 0.13", "O 1.69 -3.11 0.09", "O -1.43 -0.06 3.03", "O 1.82 -3.06 2.78", "O -2.91 -0.66 0.70", "Zr -2.54 -1.89 -1.05"], "next_state_found": {"method": "HSE06", "higher_by_eV": {"HSE06": 0.28}, "net_spin_μB": 1, "structure": "One O lies between the sites, with 1 O at 1.31 Å, 1 Al at 1.97 Å, 1 Hf at 2.81 Å and 1 Sr at 2.86 Å. One Al lies between the sites, with 5 O at 1.76 to 1.97 Å. One Sr lies on a 7-fold site of Hf, with 8 O at 2.32 to 2.86 Å. A 7-fold site of Zr is empty, 1.17 Å from the O, 1.11 Å from the Al and 3.55 Å from the Sr. A 3-fold site of O is empty, 1.40 Å from the O, 2.52 Å from the Al and 1.79 Å from the Sr. The two empty sites are 2.17 Å apart. Its largest moments, in μB, are 0.48 on O, 0.36 on O and 0.10 on O."}}, {"method": "HSE06", "charge": -1, "stable_for_fermi_levels_eV": [1.27, 1.81], "net_spin_μB": 0, "structure": "One O lies between the sites, with 1 O at 1.45 Å, 1 Al at 1.89 Å, 1 Hf at 2.50 Å, 1 Zr at 2.74 Å and 1 Sr at 2.75 Å. One Al lies 0.49 Å from a 7-fold site of Zr, with 5 O at 1.83 to 1.89 Å. One Sr lies 0.33 Å from a 7-fold site of Hf, with 8 O at 2.35 to 2.75 Å. A 3-fold site of O is empty, 1.31 Å from the O, 2.57 Å from the Al and 1.73 Å from the Sr.", "energy_eV": {"HSE06": 15835.771}, "of_which_Kumagai_Oba_correction_eV": 0.289, "nearest_atoms": ["O -0.75 0.26 -0.54", "Al 0.66 1.16 -1.44", "Sr 0.38 -1.43 1.32", "O -1.58 -0.03 -1.69", "O 1.20 -0.49 -2.03", "O 1.48 1.98 0.00", "O 1.95 2.06 -2.47", "O -0.61 2.20 -2.38", "Hf -2.14 1.14 1.34", "O -0.91 -2.78 2.73", "O 2.42 -0.54 0.50", "O 1.19 -0.61 3.45", "O -1.14 -2.85 0.06", "O -1.12 2.59 0.28", "O -1.39 -0.06 2.92", "O 1.73 -3.11 0.02", "O 1.86 -3.06 2.71", "O -2.92 -0.66 0.66", "Zr -2.45 -1.82 -1.12"], "next_state_found": {"method": "HSE06", "higher_by_eV": {"HSE06": 0.11}, "net_spin_μB": 0, "structure": "One O lies between the sites, with 1 O at 1.45 Å, 1 Al at 1.95 Å, 1 Hf at 2.16 Å and 1 Sr at 2.91 Å. One Sr lies 0.34 Å from a 7-fold site of Hf, with 8 O at 2.35 to 2.91 Å. One Al lies 0.46 Å from a 7-fold site of Zr, with 5 O at 1.81 to 1.95 Å. A 3-fold site of O is empty, 1.21 Å from the O, 1.71 Å from the Sr and 2.55 Å from the Al."}}, {"method": "HSE06", "charge": -2, "stable_for_fermi_levels_eV": null, "net_spin_μB": 1, "structure": "One Sr lies 0.31 Å from a 7-fold site of Hf, with 8 O at 2.35 to 2.83 Å. One Al lies 0.34 Å from a 7-fold site of Zr, with 5 O at 1.83 to 1.99 Å. Those two atoms are 3.69 Å apart. Its largest moments, in μB, are 0.56 on O and 0.41 on O.", "energy_eV": {"HSE06": 15837.879}, "of_which_Kumagai_Oba_correction_eV": 0.739}, {"method": "HSE06", "charge": -3, "stable_for_fermi_levels_eV": [1.81, 5.58], "net_spin_μB": 0, "structure": "One Al lies 0.50 Å from a 7-fold site of Zr, with 5 O at 1.80 to 2.00 Å. One Sr lies on a 7-fold site of Hf, with 8 O at 2.25 to 3.03 Å. Those two atoms are 3.67 Å apart.", "energy_eV": {"HSE06": 15839.382}, "of_which_Kumagai_Oba_correction_eV": 1.322, "nearest_atoms": ["Al -0.19 1.15 1.42", "Sr 0.19 -1.15 -1.42", "O 0.84 -0.15 0.74", "O -0.64 0.37 3.00", "O 1.23 2.27 2.18", "O -1.70 0.42 0.34", "O -1.30 2.62 2.21", "O -0.80 0.56 -2.48", "O -1.27 -2.43 -0.14", "O 2.13 -0.18 -2.41", "O 1.58 -2.71 -0.14", "O 1.44 -2.78 -2.86", "O -1.44 -2.44 -2.86", "O -1.21 2.87 -0.35", "O 1.64 2.52 -0.42"], "next_state_found": {"method": "HSE06", "higher_by_eV": {"HSE06": 0.11}, "net_spin_μB": 0, "structure": "One Al lies on a 7-fold site of Zr, with 6 O at 1.91 to 2.14 Å. One Sr lies on a 7-fold site of Hf, with 7 O at 2.25 to 2.54 Å. Those two atoms are 3.87 Å apart."}}], "search": {"charges_tried": [-5, -4, -3, -2, -1, 0, 1, 2, 3], "r2SCAN_relaxations_in_the_small_cell": 513, "r2SCAN_relaxations_in_the_main_cell": 81, "HSE06_relaxations": 62}, "host_crystal": {"lattice": "relaxed in r²SCAN", "primitive_cell_Å": ["0.0000 5.0513 0.0000", "-0.0078 0.0000 5.0786", "5.2656 0.0000 -0.0080"], "atoms_Å": ["Hf 0.1747 1.1744 0.0010", "Zr 5.1052 3.8692 2.5347", "Zr 2.4724 1.1821 2.5387", "Hf 2.8075 3.8769 -0.0031", "O 0.6838 2.1651 1.8207", "O 4.5383 2.8609 4.3656", "O 1.9054 2.1904 4.3696", "O 3.3166 2.8862 1.8166", "O 1.2180 4.8622 3.8199", "O 4.0558 0.1906 1.2611", "O 1.4230 4.8608 1.2651", "O 3.8508 0.1891 3.8159"], "static_permittivity_in_r2SCAN_xx_yy_zz": [20.5, 25.8, 24.5], "supercells": {"small": {"atoms": 96, "nearest_image_Å": 10.5}, "main": {"atoms": 144, "nearest_image_Å": 12.5, "matrix": [[-2, 1, -1], [1, -2, -1], [-1, -2, 1]], "k_point": [0.188, 0.187, -0.25]}, "large": {"atoms": 312, "nearest_image_Å": 16}}}, "notes_on_the_results": {"notes_with_values_in_HSE06_unless_they_name_another_method": ["Al_Zr–Sr_Hf(0) has more of the host's atoms off their sites than at -3, so its further carriers may be held by the rearranged host as much as by the defect.", "Al_Zr–Sr_Hf(-1) has more of the host's atoms off their sites than at -3, so its further carriers may be held by the rearranged host as much as by the defect.", "As the cell gives it, Al_Zr–Sr_Hf would also take the charge -4 within 0.5 eV of the conduction band. That isn't counted, as those electrons may be the host's own, and so may those of any level as near to that band.", "Al_Zr–Sr_Hf(+1) has a state in which atoms of the host have joined or left their sites to take the further holes, which isn't counted. It would lie under the less positive charges for a Fermi level below 1.33 eV.", "Al_Zr–Sr_Hf(+2) has a state in which atoms of the host have joined or left their sites to take the further holes, which isn't counted. It would lie under the less positive charges for a Fermi level below 0.90 eV.", "Al_Zr–Sr_Hf(+3) has a state in which atoms of the host have joined or left their sites to take the further holes, which isn't counted. It would lie under the less positive charges for a Fermi level below 0.89 eV.", "As the cell gives it, Al_Zr would also take the charge -5 within 0.5 eV of the conduction band. That isn't counted, as those electrons may be the host's own, and so may those of any level as near to that band.", "Al_Zr(+1) has a state in which atoms of the host have joined or left their sites to take the further holes, which isn't counted. It would lie under the less positive charges for a Fermi level below 1.30 eV. The state that is given lies 1.07 eV above it.", "Al_Zr(+2) has a state in which atoms of the host have joined or left their sites to take the further holes, which isn't counted. It would lie under the less positive charges for a Fermi level below 1.14 eV.", "Sr_Hf(+2) has more bonds between the host's anions than at -2, so its further holes may be held by the rearranged host as much as by the defect.", "Sr_Hf(+1) has more bonds between the host's anions than at -2, so its further holes may be held by the rearranged host as much as by the defect.", "Sr_Hf(+2) has a state in which atoms of the host have joined or left their sites to take the further holes, which isn't counted. It would lie under the less positive charges for a Fermi level below 0.96 eV. The state that is given lies 0.63 eV above it.", "In HSE06 the host traps a hole by itself, 0.34 eV from the band's edge, so a further one that a defect holds no more than 0.05 eV deeper isn't counted."]}, "run_times": ["search of many r²SCAN relaxations, four at a time, in the small cell, 12 runs (96 atoms): 1,472 to 4,755 s each on 16 vCPUs (AMD EPYC).", "r²SCAN relaxation, in the main cell, 82 runs: 71 to 569 s each on 8 vCPUs (AMD EPYC, Intel Xeon).", "HSE06 band edges, in the primitive cell (12 atoms): 27 s on 32 vCPUs (AMD EPYC).", "r²SCAN band edges, in the primitive cell, 2 runs (12 atoms): 9 to 48 s each on 32 vCPUs (AMD EPYC).", "HSE06 relaxation, in the main cell, 63 runs: 7 to 34 s each on one H100.", "r²SCAN relaxation, in the large cell: 78 s on 32 vCPUs (AMD EPYC).", "r²SCAN relaxation, in the large cell, 5 runs: 8 to 22 s each on one H100.", "PBE0 relaxation, in the main cell, 5 runs: 6 to 12 s each on one H100.", "PBE0 band edges, in the primitive cell (12 atoms): 24 s on 32 vCPUs (AMD EPYC).", "PBE0 relaxation, in the main cell: 163 s on 16 vCPUs (AMD EPYC)."]}